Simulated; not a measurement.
{"formula": "Cs2HgZnF6", "space_group": "Fm-3m", "property": "electric field gradients and quadrupole couplings", "method": {"name": "r²SCAN", "program": "dft", "known_error": "In our tests on 74 crystals, 83 quadrupole couplings of various elements lay typically 10% from the measured ones, and within 25% four times in five, though small ones can be far off."}, "notes": ["The gradients are for atoms at rest. Vzz is the tensor's principal value of largest size.", "Spin–orbit coupling is left out, which can move the gradients at and beside Hg. In our tests it moved some heavy elements' by next to nothing, and Bi's in Bi₂Se₃ by over half.", "The remaining notes are on the crystal's structure and ground state.", "The gap of a halide in r²SCAN is typically 25 to 35% too narrow, by our tests."], "values": {"sites": {"Cs": {"Vzz_1e21_V_per_m2": 0.0}, "Hg": {"Vzz_1e21_V_per_m2": 0.0}, "Zn": {"Vzz_1e21_V_per_m2": 0.0}, "F": {"Vzz_1e21_V_per_m2": 11.5, "asymmetry": 0.0, "Vzz_axis": "along ⟨100⟩ (towards a neighbouring Zn)"}}}, "structure": {"cell": {"a": 8.771}, "sites": [["Cs", "8c", 0.25, 0.25, 0.25], ["Hg", "4a", 0, 0, 0], ["Zn", "4b", 0.5, 0.5, 0.5], ["F", "24e", 0.2659, 0, 0]], "relaxed_in": "r²SCAN", "starting_structure": "a calculated one from the Alexandria database"}, "ground_state": {"method": "r²SCAN", "program": "dft", "energy_above_hull_meV_per_atom": 0, "magnetic_order": "none"}, "notes_on_the_results": {"notes": ["Among the atoms of F, Vzz lies along 3 different directions.", "By Löwdin's projections, F's p orbital along the axis of Vzz holds 1.82 electrons, and the two across it 1.92 each on average. These counts move charge from anions to cations, so they compare only between sites with like neighbours, and to about 0.03 electron. In our tests an imbalance of under 0.2 electron followed the gradient poorly."]}, "run_times": {"this_property": ["r²SCAN single point with electric field gradients (10 atoms, 6×6×6 k-mesh): 9 s on 4 vCPUs (Intel Xeon).", "r²SCAN single point (10 atoms, 6×6×6 k-mesh): 8 s on 4 vCPUs (Intel Xeon).", "Together these used 68 vCPU-seconds."]}}